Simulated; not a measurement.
{"formula": "Sr3InGaSn2", "space_group": "Imm2", "property": "Mössbauer parameters", "of": {"nucleus": "119Sn"}, "method": {"name": "r²SCAN", "program": "dft", "known_error": "In our tests its isomer shifts missed 27 measured ones by 0.12 mm/s on average, and its splittings were typically a quarter off, and too large for tin(II)."}, "notes": ["The parameters are for atoms at rest. Velocities are for the γ ray of 23.87 keV. The splitting has the sign of eQVzz, for the excited level's tabulated quadrupole moment Q of −132 mb (Stone, IAEA, INDC(NDS)-0833, 2021). A site's number counts its element's sites in the structure's order.", "The isomer shift is against CaSnO₃ or SnO₂, from the density at the nucleus by a straight line that is fitted to the measured shifts of 27 sites. How well it ranks similar crystals hasn't been tested.", "Spin–orbit coupling is left out, which can move the gradients at and beside In and Sn. In our tests it moved some heavy elements' by next to nothing, and Bi's in Bi₂Se₃ by over half."], "structure": {"cell": {"a": 4.541, "b": 4.974, "c": 20.185}, "sites": [["Sr", "2a", 0, 0, 0], ["Sr", "2a", 0, 0, 0.3644], ["Sr", "2b", 0, 0.5, 0.6776], ["In", "2b", 0, 0.5, 0.2423], ["Ga", "2b", 0, 0.5, 0.114], ["Sn", "2a", 0, 0, 0.539], ["Sn", "2a", 0, 0, 0.8272]], "relaxed_in": "r²SCAN", "starting_structure": "a calculated one from the Open Quantum Materials Database"}, "values": {"sites": {"Sn1": {"isomer_shift_mm_per_s": 1.89, "quadrupole_splitting_mm_per_s": 0.91, "Vzz_1e21_V_per_m2": -9.99, "asymmetry": 0.8, "Vzz_axis": "along b"}, "Sn2": {"isomer_shift_mm_per_s": 1.91, "quadrupole_splitting_mm_per_s": 0.74, "Vzz_1e21_V_per_m2": -8.92, "asymmetry": 0.1, "Vzz_axis": "along b"}}, "mean_isomer_shift_mm_per_s": 1.9}, "ground_state": {"method": "r²SCAN", "program": "dft", "energy_above_hull_meV_per_atom": 21, "magnetic_order": "none"}, "notes_on_the_results": {"notes": ["By Löwdin's projections, Sn1's valence shell holds 1.27 s and 3.04 p electrons, of which the p orbital along the axis of Vzz holds 1.15 electrons, and the two across it 0.94 each on average; Sn2's valence shell holds 1.29 s and 3.09 p electrons, of which the p orbital along the axis of Vzz holds 1.16 electrons, and the two across it 0.97 each on average. These counts move charge from anions to cations, so they compare only between sites with like neighbours, and to about 0.03 electron. In our tests such counts followed large changes of a gradient, but not always those of about 10%. In a few test crystals an s electron was worth about +3.6 mm/s of shift, and a p electron −0.4."]}, "run_times": {"this_property": ["r²SCAN single point with electric field gradients, 2 runs (7 atoms): 16 s (784 k-points) and 29 s (1,728 k-points) on 16 vCPUs (AMD EPYC).", "r²SCAN single point (7 atoms, 384 k-points): 38 s on 4 vCPUs (AMD EPYC).", "Together these used 15 vCPU-minutes."]}}